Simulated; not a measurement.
{"property": "hyperfine couplings of a paramagnetic defect, as ESR and ENDOR would see them", "host": "4H-SiC", "formula": "SiC", "defect": "Al on a site of Si next to Be on a site of Si", "symbol": "Al_Si–Be_Si", "charge": -1, "spin_S": "1", "lies_on": "the hexagonal site of Si and the hexagonal site of Si", "method": "Every coupling is calculated by DFT, and not measured, in the plane-wave PAW program VASP 6.6.1 (a patched build), with the tensors as in Szász, Hornos, Marsman and Gali (Phys. Rev. B 88, 075202). Each is under its method's name: the screened hybrid HSE06; DD-PBE0, an unscreened hybrid with a share of 1/ε∞ = 0.151 of exact exchange (with ε∞ from r²SCAN in our DFT code); the meta-GGA r²SCAN; or the GGA PBEsol. With less exact exchange a trapped carrier tends to spread further. The cell has 160 sites, on r²SCAN's lattice from our DFT code, with the Γ point alone, a cutoff of 400 eV and the PAW files Al_GW, Be_sv, C and Si_GW. The starting structure and the spin came from an earlier search over sites, shapes and spins, in r²SCAN and HSE06 in our DFT code. HSE06 relaxed it at that spin, aiming at forces under 0.05 eV/Å. Each method was then made self-consistent at that one structure and spin, from HSE06's orbitals. To show the one k-point's error, which is probably smaller in the hybrids, PBEsol was also run on a 2×2×2 Monkhorst–Pack mesh. The contact term includes VASP's perturbative term for the core's polarisation at C, which VASP finds with a GGA's potential in every method. It leaves out the frozen core's polarisation at Al and Si. The calculation is scalar-relativistic, with no spin–orbit coupling, and so has no g shift and no orbital term. It has no vibrations either. Nuclear spins, moments and abundances are from EasySpin's table, after Stone (IAEA INDC(NDS)-0658 and 0650).", "lab_check": "For nuclei other than transition-metal guests' own, the method passed its check against 73 measured couplings of 45 centres: HSE06's median error in a coupling's size was 7%, with 65 within 30%. DD-PBE0's was 7%, r²SCAN's 10% and PBEsol's 19%. HSE06's median error in 16 measured quadrupole couplings' sizes was 8%, and 58 of 71 centres had the point group of their source's model. Signs weren't checked, and many of the measured values were read from abstracts or from others' tables. Another 8 measured centres have no finished calculation.", "known_error": "In tests in HSE06 on a few centres, the largest coupling of the atom with the most spin changed by up to 7% in a cell twice as large (5 centres, in SiC, AlN, Si₃N₄ and HfO₂), by up to 3% with a higher cutoff and finer grids (9 centres), and by under 1% when relaxed further (10). In the first two of those tests, weaker couplings changed by up to 11% and 6%. All of those were at the Γ point. For five more centres in smaller cells of InGaZnO₄, In₂O₃ and ZnO, three of them at a mean-value point, the higher cutoff and finer grids changed none by over 4%. In narrower gaps the spin reaches further, and the errors are larger: for Se⁺ in Si, in PBEsol, 512 sites on a mesh changed the nearest Si's coupling by about 20%, and a weaker one by over a factor of two. Each PAW file was tested on a few small radicals or free ions, against all-electron X2C in PySCF in the same functional, with the coupling's operator by our own code. Each isotope below has VASP's error in a for the worst test with s-like spin, and for the worst with pure p or d spin, whose a comes from polarisation alone, where there was such a test. Those errors are percentages of the all-electron HSE06 value, and a positive one lies on the side away from zero. With p or d spin, much of r²SCAN's and PBEsol's difference from HSE06 in a is this error in the core's treatment, so b and the atoms' spins compare the functionals more fairly. The field gradients weren't tested in that way. Quadrupole couplings of B, Zn, Ga, Ge and In may be somewhat off. Searching 61 defects again, with three times the random moves, found a lower state at 7 of their 183 stable charges (4%).", "definitions": "Couplings are for H = S·A·I, with the state's whole spin S, and include the sign of the isotope's magnetic moment. The isotropic part a is the contact term. The axial part b is half of the dipolar principal value of largest size, so an axial tensor has a + 2b along its axis and a − b across it. At g = 2, 28.0 MHz splits a line by 1 mT. Vzz is the electric field gradient's principal value of largest size, and η is |Vxx − Vyy|/|Vzz|. In the methods other than HSE06, b and Vzz are from the principal values whose axes lie nearest to HSE06's. An atom's spin is the net spin, in electrons, of all the space that is nearer to it than to any other atom, so a vacancy's is shared among its neighbours. The parts by angular momentum are those within its PAW sphere, which misses much of a diffuse orbital and can take in some of a neighbour's. Places are in Å from the defect's middle. They and the axes are in the Cartesian frame of the primitive cell below. A small v is a vacancy.", "notes": ["Another state, with S = 0, was relaxed too, and in HSE06 lies 0.08 eV below this one, which is too close to tell which is the ground state.", "The quadrupole coupling of Al may be somewhat too small, through its PAW file.", "The quadrupole coupling of Be may be somewhat too large, through its PAW file.", "In r²SCAN the a of Be is a little rough. "], "structure_in_HSE06": {"in_words": "One Al lies on a 4-fold site of Si, with 4 C at 1.96 to 2.01 Å. One Be lies on a 4-fold site of Si, with 4 C at 1.78 to 2.19 Å. Those two atoms are 3.02 Å apart.", "atoms_as_element_x_y_z_spin": ["Al -0.82 1.27 -0.06 0.03", "Be 0.82 -1.27 0.06 0.12", "C 0.72 -1.34 1.83 0.05", "C 0.83 0.39 -0.77 0.42", "C 2.27 -2.22 -0.73 0.25", "C -2.43 0.39 -0.74 0.01", "C -0.81 1.32 1.91 0.01", "C -0.80 3.16 -0.74 0.11", "C -0.93 -2.29 -0.76 0.52"]}, "spin_on_all_atoms_by_element": {"HSE06": {"Al": 0.03, "Be": 0.12, "C": 1.79, "Si": 0.06}, "DD-PBE0": {"Al": 0.03, "Be": 0.11, "C": 1.77, "Si": 0.08}, "r²SCAN": {"Al": 0.03, "Be": 0.1, "C": 1.82, "Si": 0.06}, "PBEsol": {"Al": 0.03, "Be": 0.09, "C": 1.74, "Si": 0.13}, "PBEsol on the mesh": {"Al": 0.04, "Be": 0.1, "C": 1.72, "Si": 0.14}}, "isotopes": {"²⁷Al": {"I": "5/2", "γ/2π_MHz/T": 11.103, "Q_barn": 0.1466, "natural_abundance_percent": 100.0, "tests_on_radicals": {"with s-like spin": {"all_electron_a_in_HSE06_MHz": 640, "VASP's_error_percent": {"HSE06": -1, "r²SCAN": -5, "PBEsol": 0}}, "with pure p spin": {"all_electron_a_in_HSE06_MHz": -118, "VASP's_error_percent": {"HSE06": 4, "r²SCAN": 11, "PBEsol": -4}}, "VASP's_error_in_b_in_HSE06_percent": 0}}, "⁹Be": {"I": "3/2", "γ/2π_MHz/T": -5.983, "Q_barn": 0.0529, "natural_abundance_percent": 100.0, "tests_on_radicals": {"with s-like spin": {"all_electron_a_in_HSE06_MHz": -180, "VASP's_error_percent": {"HSE06": 0, "r²SCAN": -8, "PBEsol": 1}}, "VASP's_error_in_b_in_HSE06_percent": -4}}, "¹³C": {"I": "1/2", "γ/2π_MHz/T": 10.708, "natural_abundance_percent": 1.07, "tests_on_radicals": {"with s-like spin": {"all_electron_a_in_HSE06_MHz": 288, "VASP's_error_percent": {"HSE06": 1, "r²SCAN": 9, "PBEsol": 5}}, "with pure p spin": {"all_electron_a_in_HSE06_MHz": 83.2, "VASP's_error_percent": {"HSE06": 5, "r²SCAN": 40, "PBEsol": 19}}, "VASP's_error_in_b_in_HSE06_percent": 3}}, "²⁹Si": {"I": "1/2", "γ/2π_MHz/T": -8.465, "natural_abundance_percent": 4.6832, "tests_on_radicals": {"with s-like spin": {"all_electron_a_in_HSE06_MHz": -416, "VASP's_error_percent": {"HSE06": 1, "r²SCAN": -5, "PBEsol": 2}}, "with pure p spin": {"all_electron_a_in_HSE06_MHz": -145, "VASP's_error_percent": {"HSE06": 3, "r²SCAN": -15, "PBEsol": 8}}, "VASP's_error_in_b_in_HSE06_percent": -1}}}, "about_the_shells": "No symmetry was imposed on the runs. The approximate point group has those of the crystal's operations that keep the nearby atoms within 0.07 Å (0.2 Å in a flexible network, if its bonds match), and the main spins and their couplings within 15%, in HSE06 or on a mesh if one was run. Spins and tensors are averaged over it, since the supercell and its k-point often have less symmetry than the defect. Where they split like nuclei by more than that, the group found is too low. A shell is the nuclei of one element that lie about as far from the defect's middle and whose principal values match within about 5% of the largest, by symmetry or by chance. Its values are their mean, and its place, neighbours and axis are those of one of them. Only the defect's own atoms, those with the most spin and the most strongly coupled are given, and none that lies nearly as close to the defect's image in the next cell. The values are for one frozen structure, whose spin can be gathered on fewer atoms than ESR finds. A real centre that hops or tunnels between like distortions shows their average, and one on another of the host's sites may differ.", "approximate_point_group": "C1", "shells": [{"nucleus": "²⁷Al", "count": 1, "role": "the defect's own", "caution": "Some of these results are doubtful; see the notes after them.", "place_Å": "-0.82 1.27 -0.06", "from_the_nearest_atom_with_the_most_spin_Å": 3.63, "neighbours": "4 C at 1.96 to 2.01 Å", "spin_on_each_atom": {"HSE06": 0.032, "DD-PBE0": 0.032, "r²SCAN": 0.03, "PBEsol": 0.032, "PBEsol on the mesh": 0.036}, "spin_in_its_sphere_in_HSE06": {"s": -0.002, "p": 0.019, "d": 0.011}, "isotropic_a_MHz": {"HSE06": -11.5, "DD-PBE0": -9.66, "r²SCAN": -8.09, "PBEsol": -4.04, "PBEsol on the mesh": 0.1}, "axial_b_MHz": {"HSE06": 4.88, "DD-PBE0": 4.59, "r²SCAN": 4.31, "PBEsol": 3.83, "PBEsol on the mesh": 3.8}, "principal_values_in_HSE06_MHz": [-16.6, -16.1, -1.71], "axis_of_b_in_HSE06": "0.73 -0.64 -0.25", "quadrupole_coupling_eQVzz/h_MHz": {"HSE06": 6.6, "DD-PBE0": 6.35, "r²SCAN": 6.02, "PBEsol": 5.63, "PBEsol on the mesh": 5.45}, "η_in_HSE06": 0.42, "notes_on_the_results": {"caution": ["Between the one k-point and the mesh, PBEsol differs by over a third in this shell's largest hyperfine coupling, so every method is rough there."]}}, {"nucleus": "⁹Be", "count": 1, "role": "the defect's own", "place_Å": "0.82 -1.27 0.06", "from_the_nearest_atom_with_the_most_spin_Å": 2.19, "neighbours": "3 C at 1.78 to 1.90 Å", "spin_on_each_atom": {"HSE06": 0.115, "DD-PBE0": 0.109, "r²SCAN": 0.097, "PBEsol": 0.094, "PBEsol on the mesh": 0.103}, "spin_in_its_sphere_in_HSE06": {"s": -0.005, "p": 0.062}, "isotropic_a_MHz": {"HSE06": 3.96, "DD-PBE0": 2.97, "r²SCAN": 4.63, "PBEsol": 1.31, "PBEsol on the mesh": 0.95}, "axial_b_MHz": {"HSE06": 0.76, "DD-PBE0": 0.68, "r²SCAN": 0.66, "PBEsol": 0.52, "PBEsol on the mesh": 0.54}, "principal_values_in_HSE06_MHz": [5.48, 3.6, 2.8], "axis_of_b_in_HSE06": "-0.26 0.06 0.96", "quadrupole_coupling_eQVzz/h_MHz": {"HSE06": -1.28, "DD-PBE0": -1.22, "r²SCAN": -1.19, "PBEsol": -1.07, "PBEsol on the mesh": -1.1}, "η_in_HSE06": 0.98}, {"nucleus": "¹³C", "count": 1, "role": "the one with the most spin in HSE06", "place_Å": "-0.93 -2.29 -0.76", "neighbours": "3 Si at 1.86 to 1.87 Å", "spin_on_each_atom": {"HSE06": 0.521, "DD-PBE0": 0.472, "r²SCAN": 0.478, "PBEsol": 0.351, "PBEsol on the mesh": 0.388}, "spin_in_its_sphere_in_HSE06": {"s": 0.018, "p": 0.274}, "isotropic_a_MHz": {"HSE06": 30.7, "DD-PBE0": 25.9, "r²SCAN": 45.0, "PBEsol": 17.8, "PBEsol on the mesh": 20.6}, "core's_part_of_a_in_HSE06_MHz": -27.7, "axial_b_MHz": {"HSE06": 23.9, "DD-PBE0": 21.8, "r²SCAN": 22.6, "PBEsol": 15.6, "PBEsol on the mesh": 17.3}, "principal_values_in_HSE06_MHz": [78.5, 7.38, 6.26], "axis_of_b_in_HSE06": "0.82 0.48 0.29"}, {"nucleus": "¹³C", "count": 1, "place_Å": "0.83 0.39 -0.77", "from_the_nearest_atom_with_the_most_spin_Å": 3.2, "neighbours": "2 Si at 1.84 to 1.85 Å, 1 Be at 1.85 Å and 1 Al at 2.00 Å", "spin_on_each_atom": {"HSE06": 0.425, "DD-PBE0": 0.397, "r²SCAN": 0.393, "PBEsol": 0.339, "PBEsol on the mesh": 0.344}, "spin_in_its_sphere_in_HSE06": {"s": 0.014, "p": 0.241}, "isotropic_a_MHz": {"HSE06": 22.9, "DD-PBE0": 19.5, "r²SCAN": 34.4, "PBEsol": 15.7, "PBEsol on the mesh": 16.8}, "core's_part_of_a_in_HSE06_MHz": -24.5, "axial_b_MHz": {"HSE06": 18.1, "DD-PBE0": 16.4, "r²SCAN": 16.4, "PBEsol": 12.5, "PBEsol on the mesh": 12.7}, "principal_values_in_HSE06_MHz": [59.1, 8.12, 1.33], "axis_of_b_in_HSE06": "-0.43 0.90 0.05"}, {"nucleus": "¹³C", "count": 1, "place_Å": "2.27 -2.22 -0.73", "from_the_nearest_atom_with_the_most_spin_Å": 3.2, "neighbours": "3 Si at 1.86 to 1.88 Å and 1 Be at 1.90 Å", "spin_on_each_atom": {"HSE06": 0.247, "DD-PBE0": 0.242, "r²SCAN": 0.241, "PBEsol": 0.222, "PBEsol on the mesh": 0.217}, "spin_in_its_sphere_in_HSE06": {"s": 0.012, "p": 0.143}, "isotropic_a_MHz": {"HSE06": 26.3, "DD-PBE0": 23.0, "r²SCAN": 31.9, "PBEsol": 18.3, "PBEsol on the mesh": 21.2}, "core's_part_of_a_in_HSE06_MHz": -14.4, "axial_b_MHz": {"HSE06": 11.2, "DD-PBE0": 10.8, "r²SCAN": 10.8, "PBEsol": 9.28, "PBEsol on the mesh": 9.12}, "principal_values_in_HSE06_MHz": [48.6, 16.8, 13.4], "axis_of_b_in_HSE06": "0.78 -0.61 -0.14"}, {"nucleus": "¹³C", "count": 1, "place_Å": "-0.80 3.16 -0.74", "from_the_nearest_atom_with_the_most_spin_Å": 5.46, "neighbours": "3 Si at 1.85 to 1.87 Å and 1 Al at 2.01 Å", "spin_on_each_atom": {"HSE06": 0.108, "DD-PBE0": 0.111, "r²SCAN": 0.111, "PBEsol": 0.109, "PBEsol on the mesh": 0.09}, "spin_in_its_sphere_in_HSE06": {"s": 0.004, "p": 0.065}, "isotropic_a_MHz": {"HSE06": 7.31, "DD-PBE0": 6.32, "r²SCAN": 10.5, "PBEsol": 5.05, "PBEsol on the mesh": 6.69}, "core's_part_of_a_in_HSE06_MHz": -6.68, "axial_b_MHz": {"HSE06": 5.74, "DD-PBE0": 5.74, "r²SCAN": 5.78, "PBEsol": 5.22, "PBEsol on the mesh": 4.37}, "principal_values_in_HSE06_MHz": [18.8, 1.75, 1.38], "axis_of_b_in_HSE06": "-0.32 0.94 -0.11"}, {"nucleus": "²⁹Si", "count": 1, "place_Å": "-0.80 -4.01 -0.07", "from_the_nearest_atom_with_the_most_spin_Å": 1.86, "neighbours": "4 C at 1.86 to 1.90 Å", "spin_on_each_atom": {"HSE06": 0.006, "DD-PBE0": 0.007, "r²SCAN": 0.004, "PBEsol": 0.01, "PBEsol on the mesh": 0.01}, "spin_in_its_sphere_in_HSE06": {"s": -0.003, "p": -0.005, "d": 0.01}, "isotropic_a_MHz": {"HSE06": 13.4, "DD-PBE0": 11.7, "r²SCAN": 12.4, "PBEsol": 7.61, "PBEsol on the mesh": 7.0}, "axial_b_MHz": {"HSE06": -0.61, "DD-PBE0": -0.6, "r²SCAN": -0.57, "PBEsol": -0.52, "PBEsol on the mesh": -0.54}, "principal_values_in_HSE06_MHz": [14.4, 13.6, 12.2], "axis_of_b_in_HSE06": "-0.03 0.94 -0.34"}, {"nucleus": "²⁹Si", "count": 1, "place_Å": "-2.38 -1.32 -0.07", "from_the_nearest_atom_with_the_most_spin_Å": 1.87, "neighbours": "4 C at 1.84 to 1.90 Å", "spin_on_each_atom": {"HSE06": 0.006, "DD-PBE0": 0.007, "r²SCAN": 0.004, "PBEsol": 0.01, "PBEsol on the mesh": 0.011}, "spin_in_its_sphere_in_HSE06": {"s": -0.003, "p": -0.005, "d": 0.01}, "isotropic_a_MHz": {"HSE06": 13.2, "DD-PBE0": 11.7, "r²SCAN": 12.3, "PBEsol": 7.9, "PBEsol on the mesh": 7.61}, "axial_b_MHz": {"HSE06": -0.51, "DD-PBE0": -0.48, "r²SCAN": -0.45, "PBEsol": -0.39, "PBEsol on the mesh": -0.43}, "principal_values_in_HSE06_MHz": [14.1, 13.3, 12.2]}], "zero_field_splitting": {"about": "It's for H = D(Sz² − S(S+1)/3) + E(Sx² − Sy²), and has only the electrons' magnetic dipole interaction, in one spin-polarised determinant. That leaves out spin–orbit coupling, which matters beside heavier atoms, or where two spins share one atom or a diatomic. It isn't corrected for spin contamination, which can change it by tens of per cent. A D or an E under about 150 MHz can be wholly the supercell's, and where E is near D/3, D's sign means little. Unless symmetry makes it zero, a small E beside a large D is rough, and is given only as a bound. It missed its check against 8 measured centres in diamond, SiC and h-BN: HSE06's median error in D's size was 42%, with 6 too large, and PBEsol's was 23%.", "D_MHz": {"HSE06": 2278, "DD-PBE0": 2172, "r²SCAN": 2230, "PBEsol": 1907}, "axis_in_HSE06": "-0.05 -0.06 1.00"}, "agreement_between_methods": {"about": "Each is against HSE06. The overlap is 1 − Σ|s − s′|/Σ(|s| + |s′|) over all atoms, and is 1 where their spins are the same. The counts and the mean are over the shells above that have a principal value of 5 MHz or more in HSE06, and the mean is of the changes' sizes, in the principal value whose axis lies nearest to that of HSE06's largest.", "DD-PBE0": {"overlap_of_the_atoms'_spins": 0.96, "shells_with_the_same_sign_of_a": "8 of 8", "same_strongest_shell": true, "mean_change_in_the_largest_principal_value_percent": 12}, "r²SCAN": {"overlap_of_the_atoms'_spins": 0.94, "shells_with_the_same_sign_of_a": "8 of 8", "same_strongest_shell": true, "mean_change_in_the_largest_principal_value_percent": 13}, "PBEsol": {"overlap_of_the_atoms'_spins": 0.85, "shells_with_the_same_sign_of_a": "8 of 8", "same_strongest_shell": true, "mean_change_in_the_largest_principal_value_percent": 38}}, "host_crystal": {"space_group": "P6_3mc", "primitive_cell_Å": ["3.0779 0.0000 0.0000", "-1.5390 2.6655 0.0000", "0.0000 0.0000 10.0772"], "supercell_matrix": [[0, 4, 0], [2, -1, -1], [-5, -2, 0]], "nearest_image_Å": 12.3}, "run_times": ["a rough start in PBEsol or PBEsol+U, an HSE06 relaxation, and the couplings in HSE06 and then in the three other methods, and in PBEsol on a mesh, in VASP (160 atoms): 8,358 s on 16 vCPUs (AMD EPYC).", "a rough start in PBEsol or PBEsol+U and an HSE06 relaxation of the other state, in VASP (160 atoms): 5,418 s on 16 vCPUs (Intel Xeon)."]}